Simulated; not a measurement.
{"formula": "Ni5Cu4", "space_group": "I4/mmm", "property": "magnetic ground state among collinear orders", "method": {"name": "r²SCAN", "program": "dft", "known_error": "On metals of V to Ni other than oxides and halides in our tests, it told rightly whether a magnet has a net moment or is an antiferromagnet in 82 of 96, made strong magnets' net moments 14% too large on average, and gave moments to 13 of 22 that have no magnetic order. Its competing phases and elements may have used any of our builds. Put on one zero, their energies agreed within 0.13 meV per atom in nine of ten, but about one magnetic run in fifty ended in another state."}, "notes": ["The moments are spins alone, and a site's is that within a sphere whose radius is about 0.4 of its atom's shortest bond.", "A label such as Ni1 counts that element's sites, in the structure's order.", "Moments that are too large can reverse the polarisation's sign, as they do in iron.", "In our tests r²SCAN made most magnetic metals' net moments too large, a few by over half. A weak moment can be several times too large, and even a large one may not be real."], "caution": "Some of these results are doubtful; see the notes after them.", "values": {"magnetic_order": "ferromagnetic", "kind_of_order_is_decided_in_this_method": false, "net_moment_μB_per_formula_unit": 2.58, "magnetisation_T": 0.31, "site_moments_μB": {"Ni1": 0.52, "Ni2": 0.57}, "spin_polarisation_at_fermi_level_percent": -65, "list_of_orders": [{"order": "parallel spins", "energy_meV_per_magnetic_atom": 0}, {"order": "spins opposed in none of the Ni2–Ni2 pairs at 2.45 Å and 1/4 at 2.52 Å", "energy_meV_per_magnetic_atom": 2.0}, {"order": "spins opposed in none of the Ni2–Ni2 pairs at 2.45 Å and all at 2.52 Å (0.3 to 0.7 μB on Ni)", "energy_meV_per_magnetic_atom": 19.1}, {"order": "spins opposed in half of the Ni2–Ni2 pairs at 2.45 Å and half at 2.52 Å (0.2 μB on Ni)", "energy_meV_per_magnetic_atom": 23}]}, "structure": {"cell": {"a": 7.454, "c": 3.518}, "sites": [["Ni", "2a", 0, 0, 0], ["Ni", "8h", 0.3355, 0.3355, 0], ["Cu", "8i", 0.331, 0, 0]], "relaxed_in": "r²SCAN", "starting_structure": "a calculated one from the Alexandria database"}, "ground_state": {"method": "r²SCAN", "program": "dft", "energy_above_hull_meV_per_atom": 58}, "notes_on_the_results": {"notes": ["By their coarse meshes of k-points, the list's energies can be several meV off.", "The polarisation is averaged over about 0.1 eV, and is negative since it favours the minority spin.", "The magnetic order is undecided, since the lowest states are too close to rank with confidence. One of them has opposed spins and no net moment, and the values are for another.", "This is the lowest state found from 11 collinear starts. The list's distances and energies, per Ni, are from rougher runs with fewer k-points, on the structure relaxed from parallel spins. With the two compared states relaxed and with the full k-points, the best other state lies 1.3 meV per Ni higher. The best other state turns over less often than the simplest orders do, as with two layers up and two down, or unevenly, as with one spin in four. Against parallel spins, the lowest of the simplest lies at +17.7 meV per Ni with the full k-points. The list leaves out the state without moments, which lies at +26."]}}